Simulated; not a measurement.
{"title": "A matched pair for the selective deposition of Mo: MoCl₅, with Si(nPr)(OMe)₃ as the inhibitor, on oxidised Co and on SiO₂", "precursor": "MoCl₅ [molybdenum pentachloride]", "inhibitor": "Si(nPr)(OMe)₃ [trimethoxy(propyl)silane]", "co-reactant": "H₂ [hydrogen]", "series": ["Selective deposition: MoCl₅ [molybdenum pentachloride], after Si(nPr)(OMe)₃ [trimethoxy(propyl)silane], on two surfaces. The first is each member in turn, and the second is amorphous SiO₂ with 4.1 OH per nm²", "Selective deposition: MoCl₅ [molybdenum pentachloride], after each inhibitor, on two surfaces. The first is wurtzite CoO(0001) with 5.7 bridging OH per nm² (a model of cobalt's native oxide), and the second is amorphous SiO₂ with 4.1 OH per nm²"], "method": "Plane-wave PAW DFT, on periodic slabs. Learned potentials quenched any glass and proposed the poses and paths, and r²SCAN+rVV10 refined the lowest, so it gives the structures, bond lengths and charges. The other functionals' energies are single points on those structures, with hybrids only where the slab has a gap. A lower pose or path may exist, and only a few sorts of first reaction were searched. On a layer those were up to three sorts at what is left of the surface, and one attack on the inhibitor.", "known_errors": "Such calculations failed our test of whether they predict a measured selectivity. A kinetic rule, which we fixed beforehand, turned their energies into a call of growth on one surface, on the other, or with no selectivity. It was right for 22 of 50 published cases (44%), where always saying “no selectivity” is right for 25. Of the 25 selective cases it got 6 and had 3 backwards, and it called 9 of the other 25 selective. Where all the functionals agreed it was right for 19 of 38. On 24 further cases it got 11, as does that same guess. This tests the slabs, the energies and that rule together, and says nothing of any one energy's accuracy. The simpler comparisons of rates that are given here weren't tested themselves, and neither they nor the methods' agreement should be read as a forecast of whether or where a film grows. Each surface is one small, ideal patch, which is taken to stay as it is. A rate is that of the most reactive site that was found, however scarce, so a face with few such sites can seem as reactive as one with many. Steps, grain boundaries, dirt, later reactions, the precursor's decomposition in the gas and the growth of nuclei are left out, so a ratio of first steps' rates isn't a film's selectivity. This method's transition states missed our check against measurements: r²SCAN+rVV10 put 18 of 19, mostly of small molecules on silicon and metals, lower against the gas than experiments do, and was off by 0.38 eV on average (76% of their mean size, or 3.7 decades in a rate at 250 °C), and rev-vdW-DF2 by 0.30 eV (59%). A second check judged r²SCAN+rVV10's mean errors by pass marks that we fixed beforehand. Its measurements are mostly of small molecules, and its desorptions mostly of weakly bound ones, near 200 K. The 55 free-energy barriers to desorption from metals were 22% off, mostly too high, which passes, but is no better than guessing one value for all (rev-vdW-DF2 was 30% off, mostly too low, and misses). Without Au and Ag r²SCAN+rVV10's error is 32%, which would miss. The 31 on bare oxides and graphite were 18% off, which passes (rev-vdW-DF2 was 29% off, and misses). The 20 prefactors of desorption were 1.5 decades off, mostly too high, which only just passes, but is no better than guessing one value for all. The 16 free-energy barriers to a first reaction on metals were 26% off, mostly too low, which misses (rev-vdW-DF2 was 26% off, mostly too low, and misses). The 14 free-energy barriers to a layer's decomposition on metals were 51% off, mostly too high, which misses, and is no better than guessing one value for all (rev-vdW-DF2 was 50% off, and misses). The worst was four times too high, in a perfect layer that left its fragments no free site, and 3 more layers gave no value. The 10 chances that a precursor reacts at a collision were 4.2 decades off, too high in 8, which misses, and is no better than guessing one value for all (rev-vdW-DF2 was 4.0 decades off, too high in 8, and misses). About half of those references are our estimates from the dose that saturates a face, whereas the calculation is for its best site. The 12 chances that H₂ or CH₄ reacts at a collision with a metal were 1.6 decades off, too high in 12, which passes (rev-vdW-DF2 was 1.0 decades off, too high in 10, and passes). The 43 full layers' densities were 27% off, which misses. On metals the outcome was right for 42 of 43 molecules that react on heating, and 18 of 27 that leave whole, which misses. Another 5 of its slowest cases hadn't ended. No rate was checked for a precursor of Mo, Ru or Hf, on a native oxide, or for any precursor on a layer. On the cobalt oxide, rev-vdW-DF2 and optB88-vdW nearly close the slab's gap (to 0.1 and 0.2 eV, against 0.9 in r²SCAN+rVV10 and 2.6 in HSE06-D3(BJ)), so their values there deserve less trust. For two layers' loss by heat they put the products 0.4 to 1.1 eV (18 to 36%) below r²SCAN+rVV10's, where HSE06-D3(BJ) put them 0.3 eV above. The SiO₂ slab isn't in its lowest form. The values here count from the slab as it was prepared, unless they say otherwise.", "definitions": "Energies are electronic ones, in eV, with no zero-point term. A binding energy, a top and a reaction energy count from the surface and the molecule apart, and are negative where they lie lower. A reaction's top is its highest saddle, or what stands in for one, and its products may lie higher still. Its barrier is that top above the whole molecule's bound state, as it's given. No barrier was searched between that state and the gas or a path's start, so the desorption barrier is taken as the binding's size. A reaction's values are those of the site where its path was followed, and its product may lie lower at another. A table of the fastest reaction's rates takes each method's own fastest at each temperature. Where an earlier saddle is given, though, it does lie between the gas and the bound state, and the top is the highest after it. But on a layer each reaction's way in from the gas was followed too, and gives the top where it's the harder step. A layer's loss counts from the intact layer, with any co-reactant apart. It's that of one of the better-held molecules, so a weaker one may go sooner, and the last ones later. A method that has no value for it is given r²SCAN+rVV10's in the fates. Those and the uptakes are a freshly dosed layer's, before any co-reactant. A star marks what is bound to the surface, and ·H a molecule or ligand that has taken up a hydrogen.", "rates": {"about": "Rates are by transition-state theory, from each named method's energies on r²SCAN+rVV10's structures, with a value for each temperature. The spread is the range of the methods' logarithms. rev-vdW-DF2 and optB88-vdW are close kin, so their agreement shows little. Gases are ideal, with their translation, rigid rotation, symmetry number and spin. Calculated vibrations are r²SCAN+rVV10's harmonic ones, of the whole molecule and of the surface's light atoms that it engages. A small imaginary one counts as real, and any under 50 cm⁻¹ is raised to that. Vibrations from the clean face are r²SCAN+rVV10's harmonic ones for the same sort of state without the inhibitor, so they leave out any entropy that crowding takes. Estimated vibrations come from a rule of ours, which turns a gas's rigid motions into soft vibrations and is fitted to calculated ones, so their prefactors are only typical ones. On 919 calculated states, most of them outside that fit, it misses the free energy's thermal part by 12% on average (about 13-fold in a rate at 280 °C), and by far more with bulky ligands, so it's shifted to match a like calculated state where there is one. Every site is taken to cover 0.2 nm², to match the calculated one, to ignore its neighbours and to trap each molecule that strikes it while it's empty. Desorption follows from that by detailed balance. Where an earlier saddle lies between the gas and the bound molecule, desorption has to cross that too. “At once” marks a constant over kT/h, about 10¹³ s⁻¹, where this theory fails and no spread is given. A reaction's rate is how fast an unreacted site is converted for good, if that were its only reaction. A product can fall back until its by-product leaves, or until a further step uses it up, which is assumed to take a second. Only the time that a site spends unreacted is counted, so a rate can exceed that step's. A layer's group that leaves as a molecule counts as lost only once it's in the gas. The rate includes the wait for a molecule, so it can't exceed the collisions, and methods that all reach that limit may still differ on the barrier. Tunnelling, other conformers and a weakly bound molecule's free gliding are left out, so the spread isn't the whole error. These are single steps on an ideal face, and not rates of growth.", "celsius": [250, 400, 550], "pressures_Pa": {"precursor": 10, "inhibitor": 100, "co-reactant": 100}}, "surfaces": {"oxidised Co": {"is": "wurtzite CoO(0001) with 5.7 bridging OH per nm² (a model of cobalt's native oxide)", "note": "A real native oxide is disordered, has the metal beneath it, and is closer to Co(OH)₂ and rock-salt CoO, whose Co has six bonds. Wurtzite stands in for those because a rock-salt slab had several orbital states within about 0.1 eV, between which repeated runs differed. No Hubbard U is applied to Co.", "slab's_band_edges_from_the_vacuum_eV": {"r²SCAN+rVV10": {"highest_filled": -4.19, "lowest_empty": -3.25}, "HSE06-D3(BJ)": {"highest_filled": -5.26, "lowest_empty": -2.65}}}, "SiO₂": {"is": "amorphous SiO₂ with 4.1 OH per nm²", "note": "This is one patch of 1.5 nm² of one glass, whose sites differ from each other and from other patches'. It has strained small rings, and hollows about 5 Å deep.", "slab's_band_edges_from_the_vacuum_eV": {"r²SCAN+rVV10": {"highest_filled": -8.15, "lowest_empty": -1.93}, "HSE06-D3(BJ)": {"highest_filled": -9.09, "lowest_empty": -1.75}}}}, "precursor_on_the_clean_surfaces": {"oxidised Co": {"cell": "1.40 nm², 120 atoms before the gas, 1×1 k-points and 540 eV", "doubts": ["Some of these results are doubtful; see the notes after them."], "whole_molecule": {"held_by": "1 bond between its Mo and the face's O, 2 bonds between its Cl and the face's Co and 2 hydrogen bonds between its Cl and the face's H", "shortest_distances_Å": {"its Mo to the face's O": 1.74, "its Cl to the face's Co": 2.29, "its Cl to the face's H": 2.28}, "its_most_stretched_bond": "Mo–Cl, by 17%", "bader_charge_of_the_bound_molecule_e": -0.72, "binding_energy_eV": {"r²SCAN+rVV10": -4.48, "rev-vdW-DF2": -4.07, "optB88-vdW": -4.3, "HSE06-D3(BJ)": -4.67, "spread": "0.60 eV (13%)"}, "vibrations": "calculated", "desorption": {"log10_prefactor_per_second_at_400_C": 17.3, "log10_rate_constant_per_second": {"r²SCAN+rVV10": [-24.5, -15.2, -9.3], "rev-vdW-DF2": [-20.5, -12.1, -6.7], "optB88-vdW": [-22.8, -13.8, -8.2], "HSE06-D3(BJ)": [-26.4, -16.6, -10.4], "spread": [5.9, 4.5, 3.7]}}}, "fastest_reaction_by_r²SCAN+rVV10_at_400_C": {"equation": "MoCl₅ → MoCl₄* + Cl*", "doubts": ["Its top is the highest structure on the lowest way through all that DFT's search calculated, and may be no true saddle.", "Some of these results are doubtful; see the notes after them."], "sort": "scission of its Mo–Cl bond", "lengths_at_its_top_Å": {"Mo–Cl, parting": 3.57, "Mo–O, forming": 1.72, "Cl–Co, forming": 2.25}, "bader_charge_of_the_gas's_atoms_at_its_end_e": -1.03, "reaction_energy_eV": {"r²SCAN+rVV10": -4.38, "rev-vdW-DF2": -3.93, "optB88-vdW": -4.11, "HSE06-D3(BJ)": -3.93, "spread": "0.45 eV (10%)"}, "vibrations": "calculated", "log10_prefactor_per_second_at_400_C": 13.2, "notes_on_the_results": {"doubts": ["An approximate top stands in for its transition state, so its rate is rough. By r²SCAN+rVV10 at 400 °C its product mostly falls back, so its rate rests on the assumed further step, and would be higher if that is quicker.", "Its reaction energy is that of a lower form of the product, to which no way was calculated."]}}, "notes_on_the_results": {"doubts": ["The face has rearranged under the bound molecule, in that 3 of its Co–O and 1 of its O–H bonds parted. The binding includes that, and no barrier to it was searched for."]}}, "SiO₂": {"whole_molecule": {"held_by": "1 bond between its Mo and the face's O and 1 hydrogen bond between its Cl and the face's H", "shortest_distances_Å": {"its Mo to the face's O": 2.28, "its Cl to the face's H": 2.11}, "bader_charge_of_the_bound_molecule_e": -0.04, "binding_energy_eV": {"r²SCAN+rVV10": -1.08, "rev-vdW-DF2": -0.9, "optB88-vdW": -1.18, "HSE06-D3(BJ)": -1.15, "spread": "0.28 eV (26%)"}, "vibrations": "calculated", "desorption": {"log10_prefactor_per_second_at_400_C": 17.6, "log10_rate_constant_per_second": {"r²SCAN+rVV10": [8.3, 10.4, 11.7], "rev-vdW-DF2": [10.0, 11.7, 12.8], "optB88-vdW": [7.4, 9.7, 11.1], "HSE06-D3(BJ)": [7.6, 9.9, 11.3], "spread": [2.6, 2.0, 1.7]}}}, "fastest_reaction_by_r²SCAN+rVV10_at_400_C": {"equation": "O–H* + MoCl₅ → O–MoCl₄* + HCl", "doubts": ["Some of these results are doubtful; see the notes after them."], "sort": "exchange of its Cl with the face's O–H", "lengths_at_its_top_Å": {"O–H, parting": 1.83, "H–Cl, forming": 1.31, "Mo–O, forming": 1.96}, "reaction_energy_with_the_by_product_in_the_gas_eV": {"r²SCAN+rVV10": -0.2, "rev-vdW-DF2": -0.15, "optB88-vdW": -0.4, "HSE06-D3(BJ)": -0.35, "spread": "0.25 eV (125%)"}, "the_same_with_the_product_settled_to_a_lower_form_which_the_rates_do_not_use_eV": {"r²SCAN+rVV10": -0.67, "rev-vdW-DF2": -0.5, "optB88-vdW": -0.65, "HSE06-D3(BJ)": -0.72, "spread": "0.22 eV (33%)"}, "desorption_barrier_of_the_by_product_eV": {"r²SCAN+rVV10": 0.34, "rev-vdW-DF2": 0.31, "optB88-vdW": 0.4, "HSE06-D3(BJ)": 0.37, "spread": "0.09 eV (26%)"}, "vibrations": "calculated", "log10_prefactor_per_second_at_400_C": 13.3, "notes_on_the_results": {"doubts": ["Another proposed path, which might be lower, came to nothing in DFT."]}}, "other_reactions": [{"equation": "MoCl₅ → MoCl₄* + Cl*", "no_result": "DFT followed it, but its top, its product or its rate was unsound, so its values are left out. As calculated it wasn't clearly faster than those that are given, though it might be."}]}}, "inhibitor_on_the_clean_surfaces": {"oxidised Co": {"cell": "1.40 nm², 120 atoms before the gas, 1×1 k-points and 540 eV", "doubts": ["Some of these results are doubtful; see the notes after them."], "whole_molecule": {"held_by": "1 bond between its Si and the face's O, 2 bonds between its O and the face's Co and 2 hydrogen bonds between its O and the face's H", "shortest_distances_Å": {"its Si to the face's O": 1.7, "its O to the face's Co": 2.07, "its O to the face's H": 1.8}, "its_most_stretched_bond": "Si–O, by 13%", "bader_charge_of_the_bound_molecule_e": 0.04, "binding_energy_eV": {"r²SCAN+rVV10": -1.51, "rev-vdW-DF2": -1.17, "optB88-vdW": -1.43, "HSE06-D3(BJ)": -1.45, "spread": "0.34 eV (23%)"}, "vibrations": "calculated"}, "fastest_reaction_by_r²SCAN+rVV10_at_400_C": {"equation": "O–H* + Si(nPr)(OMe)₃ → O–Si(nPr)(OMe)₂* + MeOH", "doubts": ["Some of these results are doubtful; see the notes after them."], "sort": "exchange of its OMe with the face's O–H", "lengths_at_its_top_Å": {"O–H, parting": 0.99, "Si–O, parting": 2.23, "H–O, forming": 2.86, "Si–O, forming": 1.64}, "reaction_energy_with_the_by_product_in_the_gas_eV": {"r²SCAN+rVV10": -0.9, "rev-vdW-DF2": -0.63, "optB88-vdW": -0.86, "HSE06-D3(BJ)": -0.93, "spread": "0.30 eV (33%)"}, "desorption_barrier_of_the_by_product_eV": {"r²SCAN+rVV10": 0.75, "rev-vdW-DF2": 0.57, "optB88-vdW": 0.67, "HSE06-D3(BJ)": 0.65, "spread": "0.18 eV (24%)"}, "vibrations": "calculated", "log10_prefactor_per_second_at_400_C": 13.0, "notes_on_the_results": {"doubts": ["Its path starts from a form in which a proton has moved. The one way there that DFT traced has a saddle above the rest of its path, at about -1.08 eV in r²SCAN+rVV10. The bound molecule lies behind that too, so it counts in the rate from the gas, but not in the barrier from there. Another way might be lower."]}}, "other_reactions": [{"equation": "Si(nPr)(OMe)₃ → Si(nPr)(OMe)₂* + OMe*", "doubts": ["Some of these results are doubtful; see the notes after them."], "r²SCAN+rVV10": {"reaction_energy_eV": -2.13}, "notes_on_the_results": {"doubts": ["At 400 °C its product mostly falls back.", "Another proposed path, which might be lower, came to nothing in DFT.", "Its reaction energy is that of a lower form of the product, to which no way was calculated."]}}], "notes_on_the_results": {"doubts": ["The face has rearranged under the bound molecule, in that 1 of its Co–O and 1 of its O–H bonds parted. The binding includes that, and no barrier to it was searched for."]}}, "SiO₂": {"whole_molecule": {"held_by": "2 hydrogen bonds between its O and the face's H", "shortest_distances_Å": {"its O to the face's H": 1.68}, "bader_charge_of_the_bound_molecule_e": 0.07, "binding_energy_eV": {"r²SCAN+rVV10": -1.42, "rev-vdW-DF2": -1.36, "optB88-vdW": -1.7, "HSE06-D3(BJ)": -1.54, "ωB97M-V": -1.47, "spread": "0.34 eV (24%)"}, "vibrations": "calculated", "desorption": {"log10_prefactor_per_second_at_400_C": 20.3, "log10_rate_constant_per_second": {"r²SCAN+rVV10": [7.8, 10.6, 12.4], "rev-vdW-DF2": [8.5, 11.1, 12.8], "optB88-vdW": [5.2, 8.5, 10.7], "HSE06-D3(BJ)": [6.7, 9.7, 11.6], "ωB97M-V": [7.4, 10.3, 12.1], "spread": [3.3, 2.6, 2.1]}}}, "fastest_reaction_by_r²SCAN+rVV10_at_400_C": {"equation": "O–H* + Si(nPr)(OMe)₃ → O–Si(nPr)(OMe)₂* + MeOH", "sort": "exchange of its OMe with the face's O–H", "lengths_at_its_top_Å": {"O–H, parting": 1.36, "Si–O, parting": 1.78, "H–O, forming": 1.08, "Si–O, forming": 2.09}, "reaction_energy_with_the_by_product_in_the_gas_eV": {"r²SCAN+rVV10": -0.9, "rev-vdW-DF2": -0.85, "optB88-vdW": -1.02, "HSE06-D3(BJ)": -1.0, "ωB97M-V": -0.91, "spread": "0.17 eV (19%)"}, "desorption_barrier_of_the_by_product_eV": {"r²SCAN+rVV10": 0.4, "optB88-vdW": 0.43, "HSE06-D3(BJ)": 0.33, "ωB97M-V": 0.39}, "vibrations": "calculated", "log10_prefactor_per_second_at_400_C": 12.0}}}, "inhibitor_layers": {"oxidised Co": {"form": "a layer of SiC₅H₁₃O₂ from Si(nPr)(OMe)₃, held by Si–O and O–Co bonds, in place of some of the face's H (Si(nPr)(OMe)₃ + H* → SiC₅H₁₃O₂* + CH₄O)", "doubts": ["Some of these results are doubtful; see the notes after them."], "molecules_in_the_cell": 4, "molecules_per_nm2": 2.8, "height_Å": 5.7, "bonds_to_the_face": {"Si–O": {"for_each_molecule": 1.0, "mean_Å": 1.58}, "O–Co": {"for_each_molecule": 1.0, "mean_Å": 2.07}}, "hydrogen_bonds": {"the face's O–H to its O": {"for_each_molecule": 0.8, "mean_Å": 1.89}}, "share_of_the_face_hidden_from_above": 0.98, "widest_opening_from_above_Å": 0.7, "widest_opening_with_one_missing_Å": 3.7, "face's_protons_left_in_the_cell": {"O–H": 4}, "energy_of_adding_the_first_eV": {"r²SCAN+rVV10": -0.99, "rev-vdW-DF2": -0.78, "optB88-vdW": -1.0, "HSE06-D3(BJ)": -1.06, "spread": "0.28 eV (28%)"}, "loss_by_heat": {"equation": "C₅H₁₃O₂Si* + H* → C₃H₈ + C₂H₆O₂Si*", "doubts": ["Some of these results are doubtful; see the notes after them."], "vibrations": "calculated", "notes_on_the_results": {"doubts": ["A stretch of its way has no located saddle, and a higher one may lie there."]}}, "loss_by_H₂": {"equation": "C₅H₁₃O₃Si* + H₂ → C₅H₁₄O₃Si + H*", "note": "In r²SCAN+rVV10 its top is crossed far faster than this, and the rate is set by the escape of what leaves.", "reaction_energy_with_the_by_product_adsorbed_eV": {"r²SCAN+rVV10": 0.75, "rev-vdW-DF2": 0.68, "optB88-vdW": 0.74, "HSE06-D3(BJ)": 0.78, "spread": "0.10 eV (13%)"}, "reaction_energy_with_the_by_product_in_the_gas_eV": {"r²SCAN+rVV10": 2.38, "rev-vdW-DF2": 1.71, "optB88-vdW": 2.22, "HSE06-D3(BJ)": 2.4, "spread": "0.69 eV (29%)"}, "the_same_with_the_product_settled_to_a_lower_form_which_the_rates_do_not_use_eV": {"r²SCAN+rVV10": 2.15, "rev-vdW-DF2": 1.55, "optB88-vdW": 2.08, "HSE06-D3(BJ)": 2.11, "spread": "0.60 eV (28%)"}, "vibrations": "calculated", "notes_on_the_results": {"doubts": ["This is of H₂'s binding. No bound state of the whole molecule was found."]}}, "notes_on_the_results": {"doubts": ["The layer with a hole lies 0.6 eV above the best packing of as many molecules, and one of its face's atoms is 1.6 Å from its place on the clean face. So the hole may be more reactive than a site that was never filled."]}}, "SiO₂": {"form": "a layer of SiC₅H₁₃O₂ from Si(nPr)(OMe)₃, held by Si–O bonds, in place of some of the face's H (Si(nPr)(OMe)₃ + H* → SiC₅H₁₃O₂* + CH₄O)", "molecules_in_the_cell": 4, "molecules_per_nm2": 2.8, "height_Å": 4.7, "bonds_to_the_face": {"Si–O": {"for_each_molecule": 1.0, "mean_Å": 1.64}}, "hydrogen_bonds": {"the face's O–H to its O": {"for_each_molecule": 0.2, "mean_Å": 1.66}}, "share_of_the_face_hidden_from_above": 0.97, "widest_opening_from_above_Å": 0.7, "widest_opening_with_one_missing_Å": 4.2, "face's_protons_left_in_the_cell": {"O–H": 2}, "energy_of_adding_the_first_eV": {"r²SCAN+rVV10": -0.97, "rev-vdW-DF2": -0.94, "optB88-vdW": -1.12, "HSE06-D3(BJ)": -1.1, "ωB97M-V": -1.0, "spread": "0.18 eV (19%)"}, "loss_by_heat": {"equation": "C₅H₁₃O₂Si* + H* → C₃H₈ + C₂H₆O₂Si*", "doubts": ["The step C₅H₁₃O₂Si* + H* → C₃H₈ + C₂H₆O₂Si* uses up a cell's 2 remaining acidic H, so by itself it can take at most 2 of its 4 molecules, and only thins the layer.", "Some of these results are doubtful; see the notes after them."], "vibrations": "calculated", "notes_on_the_results": {"doubts": ["A stretch of its way has no located saddle, and a higher one may lie there.", "The step C₅H₁₃O₃Si* + H* → C₅H₁₄O₃Si uses up a cell's 2 remaining acidic H, so by itself it can take at most 2 of its 4 molecules, and only thins the layer.", "The layer is crowded, in that its weakest molecule gains 0.3 eV less than a lone one in r²SCAN+rVV10. Any one molecule's loss can relieve that, so a fast loss may only thin the layer."]}}, "loss_by_H₂": {"equation": "C₅H₁₃O₂Si* + H₂ → C₅H₁₄O₂Si + H*", "doubts": ["Some of these results are doubtful; see the notes after them."], "reaction_energy_with_the_by_product_in_the_gas_eV": {"r²SCAN+rVV10": 2.1, "rev-vdW-DF2": 1.87, "optB88-vdW": 2.33, "HSE06-D3(BJ)": 1.99, "ωB97M-V": 2.19, "spread": "0.46 eV (22%)"}, "vibrations": "calculated", "notes_on_the_results": {"doubts": ["This is of H₂'s binding. No bound state of the whole molecule was found.", "The layer is crowded, in that its weakest molecule gains 0.3 eV less than a lone one in r²SCAN+rVV10. Any one molecule's loss can relieve that, so a fast loss may only thin the layer."]}}, "notes_on_the_results": {"doubts": ["By r²SCAN+rVV10 this form wouldn't be taken up in 100 s at 100 Pa and then stay for a second, between 100 and 300 °C, so the layer may not form."]}}}, "precursor_on_a_full_layer": {"oxidised Co": {"note": "These take the layer as given, though r²SCAN+rVV10 doesn't show it to stay at 400 or 550 °C.", "cell": "1.40 nm², with 200 atoms in the slab and its layer, 1×1 k-points and a cutoff of 540 eV", "doubts": ["Some of these results are doubtful; see the notes after them."], "whole_molecule": {"held_by": "the charge that it has traded with the surface, with no bond or hydrogen bond, going by distances", "shortest_distances_Å": {"its Cl to an inhibitor's H": 2.7}, "height_of_its_Mo_above_the_undisturbed_layer's_highest_heavy_atom_Å": 1.2, "bader_charge_of_the_bound_molecule_e": -0.75, "binding_energy_eV": {"r²SCAN+rVV10": -1.54, "rev-vdW-DF2": -1.3, "optB88-vdW": -1.5, "HSE06-D3(BJ)": -0.82, "spread": "0.72 eV (47%)"}, "vibrations": "estimated", "desorption": {"log10_prefactor_per_second_at_400_C": 16.5, "log10_rate_constant_per_second": {"r²SCAN+rVV10": [3.1, 6.1, 8.0], "rev-vdW-DF2": [5.4, 7.9, 9.5], "optB88-vdW": [3.4, 6.4, 8.2], "HSE06-D3(BJ)": [10.0, 11.5, 12.4], "spread": [6.9, 5.4, 4.4]}}}, "other_reactions": [{"equation": "[C₅H₁₃O₂Si]* + MoCl₅ → Cl* + [C₅H₁₃O₂Si]MoCl₄*, where the inhibitor's group is in square brackets, and the product has changes beyond this equation (1 of the inhibitors' Si–O bonds parted and 1 more Mo–O bond formed with an inhibitor's O)", "doubts": ["Some of these results are doubtful; see the notes after them."], "notes_on_the_results": {"doubts": ["At 400 °C its product mostly falls back.", "Its saddle wasn't followed down to the reactants and the products.", "Its saddle is so flat that the precursor's and the reacting atoms' vibrations show no unstable mode, so it may be only a shoulder.", "In r²SCAN+rVV10 the precursor's Mo has a moment of 1.4 in the reaction's top, against 0.8 in the gas, and the cell's gap has closed. So it has probably traded an electron with the face, which semilocal functionals make too easy.", "Other bonds changed too, or an inhibitor was pushed up, and the energies include that."]}}], "notes_on_the_results": {"doubts": ["The bound precursor is partly or wholly an ion, with no bond to the face or the layer. Such ions repel, so this binding holds only for about one to a cell, and doesn't show that they would fill the sites.", "The search took the layer to a lower form. Relaxed alone in r²SCAN+rVV10, it lies 0.06 eV lower for the bound precursor, and that energy counts from it. No barrier to the layer's change was calculated.", "D3's coefficients for Mo switch near these structures, by a step of about 0.13 eV for each such atom, so HSE06-D3(BJ)'s values are less sure."]}}, "SiO₂": {"note": "These take the layer as given, though r²SCAN+rVV10 doesn't show it to stay at 250 or 400 or 550 °C.", "not_searched": ["The clean face's reaction MoCl₅ → MoCl₄* + Cl* wasn't searched here."], "whole_molecule": {"held_by": "no bond or hydrogen bond, going by distances", "shortest_distances_Å": {"its Cl to an inhibitor's H": 2.76}, "height_of_its_Mo_above_the_undisturbed_layer's_highest_heavy_atom_Å": 1.6, "bader_charge_of_the_bound_molecule_e": -0.02, "binding_energy_eV": {"r²SCAN+rVV10": -0.54, "rev-vdW-DF2": -0.48, "optB88-vdW": -0.68, "HSE06-D3(BJ)": -0.62, "spread": "0.20 eV (37%)"}, "vibrations": "estimated", "desorption": {"log10_rate_constant_per_second": {"r²SCAN+rVV10": [12.7, "at once", "at once"], "rev-vdW-DF2": ["at once", "at once", "at once"], "optB88-vdW": [11.4, 12.6, "at once"], "HSE06-D3(BJ)": [11.9, 13.0, "at once"]}}}, "other_reactions": [{"equation": "O–H* + MoCl₅ → O–MoCl₄* + HCl", "doubts": ["Its way in between the inhibitors wasn't followed all the way from the gas, and may have a higher point."], "r²SCAN+rVV10": {"reaction_energy_with_the_by_product_in_the_gas_eV": 1.54}, "notes_on_the_results": {"doubts": ["In DFT its products didn't keep the equation's bonds while they lay together on the surface, so only their energy apart is given."]}}]}}, "precursor_on_a_layer_with_one_molecule_missing": {"oxidised Co": {"note": "These take the layer as given, though r²SCAN+rVV10 doesn't show it to stay at 400 or 550 °C.", "cell": "1.40 nm², with 180 atoms in the slab and its layer, 1×1 k-points and a cutoff of 540 eV", "doubts": ["Some of these results are doubtful; see the notes after them."], "whole_molecule": {"held_by": "bonding of its Mo to the face's O, bonding of its Cl to the face's Co and hydrogen bonding of its Cl to the face's H", "shortest_distances_Å": {"its Cl to the face's Co": 2.29, "its Mo to the face's O": 1.74}, "height_of_its_Mo_above_the_undisturbed_layer's_highest_heavy_atom_Å": -3.2, "bader_charge_of_the_bound_molecule_e": -0.73, "binding_energy_eV": {"r²SCAN+rVV10": -4.35, "rev-vdW-DF2": -3.89, "optB88-vdW": -4.19, "HSE06-D3(BJ)": -4.53, "spread": "0.64 eV (15%)"}, "vibrations": "estimated", "desorption": {"log10_prefactor_per_second_at_400_C": 17.3, "log10_rate_constant_per_second": {"r²SCAN+rVV10": [-23.7, -14.6, -8.8], "rev-vdW-DF2": [-19.3, -11.1, -6.0], "optB88-vdW": [-22.2, -13.4, -7.8], "HSE06-D3(BJ)": [-25.5, -16.0, -9.9], "spread": [6.2, 4.9, 3.9]}}}, "fastest_reaction_by_r²SCAN+rVV10_at_400_C": {"equation": "MoCl₅ → MoCl₄* + Cl*", "doubts": ["Its way in between the inhibitors wasn't followed all the way from the gas, and may have a higher point.", "Some of these results are doubtful; see the notes after them."], "sort": "scission of its Mo–Cl bond", "lengths_at_its_top_Å": {"Mo–Cl, parting": 3.41, "Mo–O, forming": 1.67, "Cl–Co, forming": 2.3}, "reaction_energy_eV": {"r²SCAN+rVV10": -3.88, "rev-vdW-DF2": -3.46, "optB88-vdW": -3.75, "HSE06-D3(BJ)": -4.31, "spread": "0.85 eV (22%)"}, "vibrations": "from the clean face and estimated", "log10_prefactor_per_second_at_400_C": 13.2, "notes_on_the_results": {"doubts": ["By r²SCAN+rVV10 at 400 °C its product mostly falls back, so its rate rests on the assumed further step, and would be higher if that is quicker.", "Its saddle wasn't followed down to the reactants and the products.", "The search met a form of the layer that lies 0.60 eV below the one that it was given, and its energies count from that.", "The search drew one of the face's own O atoms 2.1 Å up, and the energies include that. No barrier to that was calculated.", "The search drew one of the face's own O atoms 2.6 Å up in the products, and the energies include that. No barrier to that was calculated.", "Other bonds changed too, or an inhibitor was pushed up, and the energies include that."]}}, "notes_on_the_results": {"doubts": ["A proton of the surface has already moved in the bound state, from which no path was searched, so a barrier from it is an upper limit, and a rate that waits on it a lower one.", "The search met a form of the layer that lies 0.60 eV below the one that it was given, and its energies count from that.", "Other bonds changed too, or an inhibitor was pushed up, and the energies include that."]}}, "SiO₂": {"note": "These take the layer as given, though r²SCAN+rVV10 doesn't show it to stay at 250 or 400 or 550 °C.", "not_searched": ["The clean face's reaction MoCl₅ → MoCl₄* + Cl* wasn't searched here."], "whole_molecule": {"held_by": "bonding of its Mo to the face's O", "shortest_distances_Å": {"its Mo to the face's O": 2.37}, "height_of_its_Mo_above_the_undisturbed_layer's_highest_heavy_atom_Å": -2.2, "bader_charge_of_the_bound_molecule_e": -0.08, "binding_energy_eV": {"r²SCAN+rVV10": -1.16, "rev-vdW-DF2": -0.99, "optB88-vdW": -1.34, "HSE06-D3(BJ)": -1.22, "spread": "0.35 eV (30%)"}, "vibrations": "estimated", "desorption": {"log10_prefactor_per_second_at_400_C": 18.0, "log10_rate_constant_per_second": {"r²SCAN+rVV10": [7.3, 9.7, 11.2], "rev-vdW-DF2": [8.9, 10.9, 12.2], "optB88-vdW": [5.5, 8.3, 10.1], "HSE06-D3(BJ)": [6.7, 9.2, 10.8], "spread": [3.4, 2.6, 2.1]}}}, "fastest_reaction_by_r²SCAN+rVV10_at_400_C": {"equation": "O–H* + MoCl₅ → O–MoCl₄* + HCl", "sort": "exchange of its Cl with the face's O–H", "lengths_at_its_top_Å": {"O–H, parting": 1.52, "H–Cl, forming": 1.36, "Mo–O, forming": 1.9}, "vibrations": "calculated and from the clean face and estimated", "log10_prefactor_per_second_at_400_C": 13.2}, "other_reactions": [{"equation": "O–[C₅H₁₃O₂Si]* + MoCl₅ → O–MoCl₄* + [C₅H₁₃O₂Si]Cl, where the inhibitor's group is in square brackets"}]}}, "comparison": {"about": "These are calculated steps on ideal slabs, and no forecast of whether or where a film grows, even where the methods agree. A rule that we built on such steps called 22 of 50 published cases of selective deposition rightly (44%), where always saying “no selectivity” gets 25. What follows comes from the same states as the rates above. The precursor's uptake is how often an empty site gains it for at least a second. Where the bound molecule stays that long, every collision is assumed to count, less any that a calculated saddle before that state turns back. Otherwise it's the collisions times the chance of its likeliest reaction that leaves its central atom there. It has a range where a product can fall back or carry that atom off, or where the whole molecule, if it ignored its neighbours, would fill most sites but leaves within a second, as the further step that uses that state up takes a second or no time. Where r²SCAN+rVV10 has a by-product leave within that second, its calculated exit is the further step, and gives no range. By our own criterion the inhibitor stays where a lone molecule takes the layer's form within 100 s at 100 Pa, and then can't return to the gas within a second. A form that loses an H to a metal, or an acidic one to a bare metallic nitride's N or a metal's adsorbed O (whose hop to the metal is assumed), stays instead unless it's over 0.2 eV uphill in free energy, with that H adsorbed or gone as H₂ at 0.1 Pa, and always where we lack the H's energy. The layer is then taken to be complete, unless heat removes one of its molecules, or takes one over the top of a scission on a metal (other than a β hydrogen's), within a second, which may only thin it, and the precursor then has no rate. Nor has it where a form that wouldn't last crosses such a top, or loses one of two fragments other than H, sooner than it returns to the gas. Otherwise, where no form stays the surface is taken to be clean, though a few molecules may still break there, and where only another form does, whose layer wasn't calculated, the precursor has no rate. A layer is full by our own cut-off on what a further molecule gains, and a missing molecule's site is as it was before the inhibitor came. Further bonds, cross-links and reactions of a molecule's leftover ligands are left out, and only a few sorts of loss were searched. A form that has given off a by-product is assumed not to return, though on a hydroxylated oxide it might, by taking a neighbouring OH's proton.", "the_inhibitor's_fate": {"oxidised Co": {"rev-vdW-DF2": ["stays", "thins or decomposes", "thins or decomposes"], "optB88-vdW": ["stays", "thins or decomposes", "thins or decomposes"], "HSE06-D3(BJ)": ["stays", "stays", "thins or decomposes"]}, "SiO₂": {"r²SCAN+rVV10": ["reacts too slowly to stay", "reacts too slowly to stay", "reacts too slowly to stay"], "rev-vdW-DF2": ["reacts too slowly to stay", "reacts too slowly to stay", "reacts too slowly to stay"], "optB88-vdW": ["stays", "stays", "reacts too slowly to stay"], "HSE06-D3(BJ)": ["reacts too slowly to stay", "reacts too slowly to stay", "reacts too slowly to stay"], "ωB97M-V": ["reacts too slowly to stay", "reacts too slowly to stay", "reacts too slowly to stay"]}}, "log10_of_the_precursor's_uptake_on_oxidised Co_over_that_on_SiO₂": {"without the inhibitor": {"r²SCAN+rVV10": [1.8, 2.2], "rev-vdW-DF2": [2.0, 2.5, 2.8], "optB88-vdW": [0.0, 0.4], "HSE06-D3(BJ)": [0.3, 1.1, 1.6]}}, "at_400_C": {"without the inhibitor": "By r²SCAN+rVV10, on oxidised Co the precursor binds by 4.5 eV and stays, and is assumed to be taken up at every collision, which is an upper limit, as any barrier on its way in is left out. On oxidised Co the face has to rearrange to reach its bound state. On SiO₂ the precursor is taken up by reacting (O–H* + MoCl₅ → O–MoCl₄* + HCl), at about 10^2 s⁻¹. On SiO₂ that reaction may have an easier way than the one that is given, so the rate may be too low. Its calculated uptake is at least tenfold faster on oxidised Co by r²SCAN+rVV10, rev-vdW-DF2 and HSE06-D3(BJ), but within tenfold on the two by optB88-vdW. It's over 1 s⁻¹ on both by all 4 methods."}}, "run_times": {"about": "Measured hours of all the calculations that this pair draws on, most of which other records share. A card is a GPU.", "programs": ["dft", "dft", "PET-MAD-S 1.6.0", "PET-OMat-S 1.0.0", "simple-dftd3 1.7"], "r²SCAN+rVV10": {"core_hours": 3357.59, "card_hours": 2.21}, "rev-vdW-DF2": {"core_hours": 154.12}, "optB88-vdW": {"core_hours": 128.38}, "HSE06-D3(BJ)": {"core_hours": 824.64, "card_hours": 0.41}, "ωB97M-V": {"core_hours": 0.5, "card_hours": 0.23}, "searches, and other runs": {"core_hours": 918.08, "card_hours": 0.41}}}